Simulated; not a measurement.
{"formula": "Sr3BiSe4", "space_group": "I4/mmm", "property": "plasma frequency and Fermi velocity", "method": {"name": "r²SCAN+rVV10", "program": "The DFT code and BoltzTraP2 26.3.1", "known_error": "In our tests on 28 metals, its plasma frequencies missed the measured ones by 13% in the median and were mostly too high, most of all in the magnets Fe and FeSn, at 1.7 and 2.6 times the measured."}, "notes": ["BoltzTraP2 interpolated the bands from 11220 irreducible k-points. The sums over the Fermi surface are at 300 K, without spin–orbit coupling. The plasma frequency is Drude's, unscreened. All electrons are taken to have one mean free path λ, which isn't calculated. Correlations that make electrons heavier are left out."], "caution": "Some of these results are doubtful; see the notes after them.", "structure": {"cell": {"a": 6.251, "c": 12.284}, "sites": [["Sr", "2a", 0, 0, 0], ["Sr", "4d", 0, 0.5, 0.25], ["Bi", "2b", 0, 0, 0.5], ["Se", "4c", 0, 0.5, 0], ["Se", "4e", 0, 0, 0.2541]], "relaxed_in": "r²SCAN+rVV10", "starting_structure": "a calculated one from the Alexandria database"}, "values": {"plasma_frequency_eV": 4.13, "rms_fermi_velocity_1e5_m_per_s": 13.0, "resistivity_times_mean_free_path_1e-16_ohm_m2": 37.6, "lowest_plasma_frequency_eV": 0.16, "highest_plasma_frequency_eV": 5.05, "resistivity_times_mean_free_path_along_best_axis_1e-16_ohm_m2": 25.1, "resistivity_times_mean_free_path_along_worst_axis_1e-16_ohm_m2": null}, "ground_state": {"method": "r²SCAN+rVV10", "program": "dft", "energy_above_hull_meV_per_atom": 79, "magnetic_order": "none"}, "notes_on_the_results": {"notes": ["The plasma frequency is 5.05 eV in the ab plane and 0.16 along c, with a root mean square of 4.13. On their own k-mesh, these sums have 0.11 states per eV and atom at the Fermi level.", "The resistivity times λ is 25.1 × 10⁻¹⁶ Ω m² in the ab plane and 23000 along c, with a harmonic mean of 37.6. A product of over 999 isn't given as a value, since it is only rough, and the k-mesh's noise can make it far too low.", "A plasma frequency under 0.2 eV may be mostly the k-mesh's noise."]}, "run_times": {"this_property": ["r²SCAN+rVV10 single point with band energies (8 atoms, 200 k-points, bands at 46 k-points): 15 s on 4 vCPUs (AMD EPYC).", "r²SCAN+rVV10 single point with band energies, 20 runs (8 atoms, 200 k-points): from 9 s (bands at 89 k-points) to 46 s (bands at 320 k-points) on 16 vCPUs, summing to 8.2 min.", "BoltzTraP2, band interpolation and Boltzmann transport, 4 runs (8 atoms, 2 bands): from 6 s (46 irreducible k-points) to 16 s (1,352 irreducible k-points) on 4 vCPUs (AMD EPYC), summing to 38 s.", "BoltzTraP2, band interpolation and Boltzmann transport, 2 runs (8 atoms, 2 bands): 78 s (3,848 irreducible k-points) and 16 min (11,220 irreducible k-points) on 32 vCPUs (AMD EPYC).", "Together these used 12 vCPU-hours."]}}